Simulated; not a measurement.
{"formula": "LuVO3", "space_group": "Pnma", "property": "orbital make-up of the electronic states", "method": {"name": "r²SCAN+U (U = 1 eV on V), with Löwdin's projections of the states", "program": "our DFT code", "known_error": "In our tests on eleven compounds of Cr to Ni, VASP's U, which acts on other orbitals than our DFT code's, gave the d states 1 to 9 points more of the valence edge, in one made the lowest empty state another band's, and moved the d states' centre up by up to 0.4 eV and the anion's p down by up to 0.6 in the five where those were compared, while another choice of orbitals often changes a share by 10 to 60% of itself."}, "notes": ["Our DFT code projects the states on free atoms' orbitals, made orthogonal by Löwdin's method, and our own script averages over energy, so counts and shares are approximate.", "A shell's centre is the mean energy of the middle 80% of its filled states, over all its element's atoms, and its marks are the means around their 10% and 90% points. Its count includes its share of the bonds, so a formally empty shell has one too.", "What a shell has below the lowest energy that is counted, as in the 2s bands of N, O and F, is left out, so its count can be short.", "Energies are from the valence-band top, and states are counted down to −12 eV. A shell may have gaps between its marks, so its centre is a mean and needn't be a level. Weight in a distant band can pull a mark far out, and the centre too.", "The U lowers the filled states of the shell that it acts on and raises the empty ones, so these figures depend on its size.", "The shares of the highest filled and the lowest empty state are means over any states that are degenerate with them. Those within 0.3 eV can differ, since a flatter band nearby can outweigh that state.", "The rest of the states lies in shells that aren't named, such as most elements' outer s, or in no orbital, as between the atoms. Most metals' empty p shells aren't projected on, so their neighbours' counts and shares take in part of that weight.", "The d shell of Lu is wide enough to take in part of the neighbours' states, so its weight in the filled states can be too high.", "r²SCAN puts Lu's filled 4f levels too high, so their centre is too shallow.", "These states are calculated without spin–orbit coupling, which would split Lu 4f.", "The remaining notes are on the crystal's structure and ground state.", "In our tests on oxides, the gap in r²SCAN with a U missed measured ones by 0.5 eV on average, and was about as often too wide as too narrow.", "r²SCAN+U can choose the wrong magnetic order, or give one to a crystal that really has none."], "caution": "The crystal's structure or ground state is in some doubt; see the notes after the results.", "values": {"filled_shells": {"Lu 5d": {"electrons_per_atom": 1.2, "centre_eV": -5.03, "lower_mark_eV": -6.5, "upper_mark_eV": -3.0}, "Lu 4f": {"electrons_per_atom": 14.0, "centre_eV": -3.99, "lower_mark_eV": -4.4, "upper_mark_eV": -3.5}, "V 3d": {"electrons_per_atom": 3.1, "centre_eV": -2.62, "lower_mark_eV": -6.0, "upper_mark_eV": -0.2}, "O 2p": {"electrons_per_atom": 5.0, "centre_eV": -4.48, "lower_mark_eV": -6.3, "upper_mark_eV": -2.8}}, "shares_within_0.3_eV_of_the_valence_band_top_percent": {"V 3d": 76, "O 2p": 20, "Lu 5d": 2, "the rest": 2}, "shares_within_0.3_eV_of_the_conduction_band_bottom_percent": {"V 3d": 82, "O 2p": 14, "Lu 5d": 2, "the rest": 1}, "shares_of_the_highest_filled_state_percent": {"V 3d": 76, "O 2p": 20, "Lu 5d": 2, "the rest": 2}, "shares_of_the_lowest_empty_state_percent": {"V 3d": 84, "O 2p": 12, "Lu 5d": 3, "the rest": 1}, "other_spins_edge_below_the_valence_band_top_eV": 2.39, "other_spins_edge_above_the_conduction_band_bottom_eV": 0.98, "top_and_bottom_have_opposite_spins": false}, "structure": {"cell": {"a": 5.634, "b": 7.479, "c": 5.195}, "sites": [["Lu", "4c", 0.0737, 0.25, 0.4784], ["V", "4a", 0, 0, 0], ["O", "4c", 0.4494, 0.25, 0.6252], ["O", "8d", 0.1863, 0.5617, 0.6912]], "relaxed_in": "r²SCAN+U (U = 1 eV on V)", "starting_structure": "a calculated one from the Materials Project"}, "ground_state": {"method": "r²SCAN+U", "program": "our DFT code", "energy_above_hull_meV_per_atom": 0, "magnetic_order": "ferromagnetic"}, "notes_on_the_results": {"notes": ["The remaining notes are on the crystal's structure and ground state.", "The electrons with a U may settle in several states, and this is the lowest that a search found in this cell."]}, "run_times": {"this_property": ["Our DFT code, r²SCAN+U single point with density of states (20 atoms, 100 k-points, 880-point k-mesh for the density of states, spin-polarised): 49 s on 16 vCPUs (AMD EPYC)."]}}